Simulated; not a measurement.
{"formula": "VSbF5", "space_group": "C2/c", "property": "band gap", "method": {"name": "HSE06, without phonons or spin–orbit coupling, but for the values that name the coupling", "program": "dft", "known_error": "In our tests on 44 magnetic insulators of 3d metals, HSE06 missed the measured gap, mostly an edge of absorption, by 0.7 eV on average, and was usually too wide."}, "notes": ["HSE06 can hold up moments and open a false gap in a compound that is really a metal, as many with one d electron or a mixed valence are.", "That is with the moments along c, and is only an estimate, since a magnet's band edges may be other states in the two methods.", "Coordinates of k are in the reciprocal axes of the conventional cell.", "The remaining notes are on the crystal's structure and ground state.", "r²SCAN+U can choose the wrong magnetic order, or give one to a crystal that really has none."], "values": {"band_gap_eV": 2.19, "gap_type": "indirect, but nearly direct", "valence_top_at": "zone-boundary point k = (1, 0, −0.5)", "conduction_bottom_at": "zone-boundary point k = (1, 0, 0)", "least_direct_gap_eV": 2.2, "least_direct_gap_at": "zone-boundary point k = (1, 0, 0)", "band_gap_with_spin_orbit_eV": 2.15, "sizes_of_the_largest_moments_within_atomic_spheres_μB": {"V": 2.25}}, "structure": {"cell": {"a": 8.434, "b": 6.785, "c": 7.943, "beta": 110.19}, "sites": [["V", "4a", 0, 0, 0], ["Sb", "4e", 0, 0.4957, 0.25], ["F", "4e", 0, 0.0688, 0.25], ["F", "8f", 0.0486, 0.3025, 0.5902], ["F", "8f", 0.2438, 0.4342, 0.9092]], "relaxed_in": "r²SCAN+U (U = 1 eV on V)", "starting_structure": "a calculated one from the Alexandria database"}, "ground_state": {"method": "r²SCAN+U", "program": "dft", "energy_above_hull_meV_per_atom": 135, "band_gap_eV": 1.24, "band_gap_with_spin_orbit_eV": 1.2, "magnetic_order": "antiferromagnetic"}, "notes_on_the_results": {"notes": ["The gap with spin–orbit coupling is HSE06's, less the 0.04 eV that the coupling takes from the gap in r²SCAN+U on this structure."]}, "run_times": {"this_property": ["HSE06 single point with band energies (14 atoms, 45 k-points, bands at 6 k-points, spin-polarised): 54 s on 16 vCPUs (AMD EPYC)."]}}